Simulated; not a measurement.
{"formula": "Zr3MnN", "space_group": "Cmcm", "property": "electric field gradients and quadrupole couplings", "method": {"name": "r²SCAN", "program": "dft", "known_error": "In our tests on 74 crystals, none a known magnet or with a U, 83 quadrupole couplings lay typically 10% from the measured ones, but small ones can be far off, and in four salts with nearly degenerate d orbitals Fe's Mössbauer splittings were mostly 1.6 to 3 times too large."}, "notes": ["The gradients are for atoms at rest. Vzz is the tensor's principal value of largest size. A coupling is the size of eQVzz/h, for the isotope's tabulated quadrupole moment Q (Stone, IAEA, INDC(NDS)-0833, 2021). A site's number counts its element's sites in the structure's order.", "The gradients are those of the magnetic state, whose order, uneven filling of the orbitals or slight distortion can give a site a gradient or an asymmetry that the structure's symmetry forbids. Where it makes a site's atoms differ, the largest is given. An NQR line leaves out the hyperfine field of that order, which would split it.", "The remaining notes are on the crystal's structure and ground state.", "r²SCAN can give a metal moments that are too large, or that the real one lacks, and can choose the wrong order."], "caution": "Some of these results are doubtful; see the notes after them.", "structure": {"cell": {"a": 3.296, "b": 11.748, "c": 8.932}, "sites": [["Zr", "4c", 0, 0.0472, 0.25], ["Zr", "8f", 0, 0.3721, 0.0485], ["Mn", "4c", 0, 0.7442, 0.25], ["N", "4a", 0, 0, 0]], "relaxed_in": "r²SCAN", "starting_structure": "a calculated one from the Alexandria database"}, "values": {"sites": {"Zr1": {"Vzz_1e21_V_per_m2": 8.37, "asymmetry": 0.9, "isotope": "91Zr", "quadrupole_coupling_size_MHz": 35.6, "highest_NQR_line_MHz": 9.58}, "Zr2": {"Vzz_1e21_V_per_m2": 6.54, "asymmetry": 0.17, "isotope": "91Zr", "quadrupole_coupling_size_MHz": 27.8, "highest_NQR_line_MHz": 8.3}, "Mn": {"Vzz_1e21_V_per_m2": 3.72, "asymmetry": 0.43, "Vzz_axis": "along a", "isotope": "55Mn", "quadrupole_coupling_size_MHz": 29.7, "highest_NQR_line_MHz": 8.61}, "N": {"Vzz_1e21_V_per_m2": -0.38, "asymmetry": 0.6, "isotope": "14N", "quadrupole_coupling_size_MHz": 0.19, "highest_NQR_line_MHz": 0.171}}}, "ground_state": {"method": "r²SCAN", "program": "dft", "energy_above_hull_meV_per_atom": 30, "magnetic_order": "antiferromagnetic"}, "notes_on_the_results": {"notes": ["By Löwdin's projections, Mn's d orbitals hold 5.55 electrons, and dxy + dx²−y² − (dxz + dyz)/2 − dz² is +0.02, with z along the axis of Vzz. These counts move charge from anions to cations, so they compare only between sites with like neighbours, and to about 0.03 electron. A positive imbalance makes Vzz more positive, but uneven p orbitals, which aren't counted, often outweigh it.", "At Zr1, Zr2 and N, a coarser mesh of k-points may change the gradient by up to a quarter, or by 0.04 × 10²¹ V/m² where it is small.", "Where the asymmetry is near 1, Vzz's sign and axis say little."]}, "run_times": {"this_property": ["r²SCAN single point with electric field gradients, 2 runs (10 atoms, spin-polarised): 66 s (1,176 k-points) and 1.9 min (2,430 k-points) on 16 vCPUs (AMD EPYC).", "r²SCAN single point (10 atoms, 640 k-points, spin-polarised): 58 s on 16 vCPUs (AMD EPYC).", "Together these used 64 vCPU-minutes."]}}